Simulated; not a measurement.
{"formula": "RbNdW2O8", "space_group": "C2/c", "property": "band gap under pressure", "method": {"name": "r²SCAN, from cells of slightly less and more volume with the shape and atoms relaxed, at 0 K", "program": "our DFT code", "known_error": "In our tests of r²SCAN on nine mostly stiff crystals without moments, the gap's dE/d ln V was on average 1.0 eV from the measured one and its dE/dP 7 meV per GPa, though a soft crystal's error per GPa can be many times that; none of those tests used our PAW files with 4f in the core."}, "notes": ["The slopes leave out spin–orbit coupling, which can change them.", "The remaining notes are on the crystal's structure and ground state.", "Nd is calculated as trivalent, with its 4f electrons held in the core, so their moment and levels are left out. Its PAW file is pslibrary's, regenerated with an added f projector that was set by agreement with VASP.", "The gap in r²SCAN is usually too narrow, but the 4f levels that are left out, above all Pr's and Tb's, can really lie inside a wide gap, and make the real one narrower still.", "The ground state's values with spin–orbit coupling are our DFT code's without it, plus the changes that VASP finds in r²SCAN, since our DFT code can't add it with our PAW files that hold 4f electrons in the core."], "caution": "Some of these results are doubtful; see the notes after them.", "structure": {"cell": {"a": 10.822, "b": 10.681, "c": 7.685, "beta": 130.58}, "sites": [["Rb", "4e", 0, 0.1974, 0.25], ["Nd", "4e", 0, 0.7729, 0.25], ["W", "8f", 0.1921, 0.4992, 0.7325], ["O", "8f", 0.0249, 0.3947, 0.9757], ["O", "8f", 0.132, 0.0751, 0.6926], ["O", "8f", 0.1869, 0.4302, 0.4366], ["O", "8f", 0.2326, 0.1563, 0.137]], "relaxed_in": "r²SCAN", "starting_structure": "a calculated one from the Materials Project"}, "values": {"gap_slope_with_pressure_meV_per_GPa": null, "gap_slope_with_log_volume_eV": null, "least_direct_gap_slope_with_log_volume_eV": null, "hydrostatic_bulk_modulus_GPa": 93.3}, "ground_state": {"method": "r²SCAN", "program": "our DFT code", "energy_above_hull_meV_per_atom": 0, "band_gap_eV": 4.23, "band_gap_with_spin_orbit_eV": 4.18, "magnetic_order_without_4f_moments": "none"}, "notes_on_the_results": {"notes": ["With 2% less and more volume (steps of 0.02 in ln V), and the shape and atoms relaxed, the pressure changes by +1.99 and −1.74 GPa, which is a bulk modulus of 93.3 GPa. Each 1% of volume changes a by 0.43%, b by 0.24% and c by 0.50%, and the angles too.", "The r²SCAN gap changes by −52 meV when squeezed and by +28 meV when stretched. Those make no single slope. The squeezed side alone gives a dE/d ln V of 2.58 eV and the stretched side 1.42, and neither counts as a result.", "The least direct gap changes by −29 meV when squeezed and by +20 meV when stretched. Those make no single slope. The squeezed side alone gives a dE/d ln V of 1.44 eV and the stretched side 0.99, and neither counts as a result."]}, "run_times": {"this_property": ["Our DFT code, r²SCAN relaxation in a fixed cell, 9 runs (24 atoms, 5×5×5 k-mesh): from 13 s (2 steps) to 46 s (6 steps) on 16 vCPUs (AMD EPYC), summing to 4.5 min.", "Our DFT code, r²SCAN single point with band energies, 3 runs (24 atoms, 3×3×3 k-mesh): from 9 s (bands at 53 k-points) to 12 s (bands at 52 k-points) on 16 vCPUs (AMD EPYC), summing to 31 s.", "Together these used 81 vCPU-minutes."]}}